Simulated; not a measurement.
{"formula": "AgZn2WO6", "space_group": "P1", "property": "effective masses", "method": {"name": "r²SCAN without spin–orbit coupling or phonons, as the bare bands' conductivity masses, averaged over each edge's carriers at 300 K", "program": "The DFT code and BoltzTraP2 26.3.1"}, "notes": ["A carrier's mass is the harmonic mean over directions.", "The distance to the next band is the least at one k-point, among the states within 0.1 eV of the edge.", "The moments are held in their order, which a real crystal may have lost at 300 K. Another order, even of nearly the same energy, can halve or double a heavy mass.", "Values are capped at 50 mₑ. A heavier mass is only rough, and the interpolation's noise can make it far too light.", "The remaining notes are on the crystal's structure and ground state.", "r²SCAN can choose the wrong magnetic order, or give one to a crystal that really has none."], "caution": "Some of these results are doubtful; see the notes after them.", "values": {"electron_mass_mₑ": 9.5, "electron_masses_by_direction_mₑ": {"at 8° from b": 6.0, "at 8° from a": 7.6, "at 2° from the normal to the ab plane": "over 50"}, "electron_density_of_states_mass_mₑ": 12, "effective_density_of_conduction_states_at_300_K_per_cm3": 1.1e+21, "distance_to_the_next_conduction_band_of_its_spin_eV": 2.0, "hole_mass_mₑ": 4.7, "hole_masses_by_direction_mₑ": {"at 6° from b": 2.0, "at 12° from [10−1]": 11, "at 21° from [101]": 22}, "hole_density_of_states_mass_mₑ": 5.9, "effective_density_of_valence_states_at_300_K_per_cm3": 3.6e+20, "distance_to_the_next_valence_band_of_its_spin_eV": 0.66}, "structure": {"cell": {"a": 5.056, "b": 5.479, "c": 5.577, "alpha": 115.8, "beta": 115.7, "gamma": 89.36}, "sites": [["Ag", "1a", 0, 0, 0], ["Zn", "1a", 0.1709, 0.6865, 0.4522], ["Zn", "1a", 0.783, 0.1769, 0.4634], ["W", "1a", 0.4874, 0.4973, 0.9928], ["O", "1a", 0.1687, 0.2158, 0.8346], ["O", "1a", 0.2528, 0.7138, 0.8367], ["O", "1a", 0.4952, 0.6955, 0.369], ["O", "1a", 0.5648, 0.3355, 0.6704], ["O", "1a", 0.8174, 0.3347, 0.2106], ["O", "1a", 0.8599, 0.8263, 0.2116]], "relaxed_in": "r²SCAN", "starting_structure": "a calculated one from the Materials Project"}, "ground_state": {"method": "r²SCAN", "program": "dft", "energy_above_hull_meV_per_atom": 92, "magnetic_order": "antiferromagnetic"}, "notes_on_the_results": {"notes": ["Electrons: 5.96 mₑ at 8° from b, 7.56 at 8° from a and 60 at 2° from the normal to the ab plane, with a harmonic mean of 9.47. Their density-of-states mass, with all bands and valleys, is 12.4 mₑ. At the edge's own wavevector, the next band of its spin lies 2.29 eV higher. Among the states within 0.1 eV of the edge, that vertical distance falls to about 2.00 eV.", "The gap of these bands, 0.66 eV, is well under HSE06's, 1.87, so their edges may be other states than the real ones, or have other shapes.", "The magnetic cell is twice as large as the crystal's primitive cell. That folds the bands, so the next band can be the same one, brought from another wavevector.", "The remaining notes are on the crystal's structure and ground state.", "Without a U, the gap in r²SCAN of a compound with moments on an open d shell can be several times too narrow."], "on_the_method": {"known_error": "We have no test on magnets or on bands as narrow as its electrons' and holes', whose masses depend strongly on the functional, and whose real carriers often hop as small polarons."}}, "run_times": {"this_property": ["r²SCAN single point with band energies, 5 runs (20 atoms, 168 k-points, spin-polarised): from 26 s (bands at 1 k-point) to 2.0 min (bands at 320 k-points) on 16 vCPUs (AMD EPYC), summing to 6.4 min.", "BoltzTraP2, band interpolation and Boltzmann transport (20 atoms, 4 bands, 379 irreducible k-points): 4 s on 4 vCPUs (AMD EPYC).", "Together these used 1.7 vCPU-hours."]}}